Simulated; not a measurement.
{"formula": "CaCu3Fe4O12", "space_group": "Im-3", "property": "band gap", "method": {"name": "HSE06, without phonons or spin–orbit coupling", "program": "dft", "known_error": "In our tests HSE06 left no gap in two magnets that are measured to have one of about 1 eV or more."}, "notes": ["The calculation keeps the crystal's symmetry, so it could miss a gap that needs orbitals or charges to order, or atoms to pair.", "The remaining notes are on the crystal's structure and ground state.", "r²SCAN binds monovalent Cu in oxides too weakly against divalent Cu and the metal, by about 0.1 eV for each Cu atom in our test against measurement. So it makes Cu₂O unstable against CuO and Cu, though the real one is stable.", "r²SCAN+U can choose the wrong magnetic order, or give one to a crystal that really has none."], "caution": "Some of these results are doubtful; see the notes after them.", "values": {"band_gap_eV": 0.0, "sizes_of_the_largest_moments_within_atomic_spheres_μB": {"Fe": 3.93, "O": 0.12}}, "structure": {"cell": {"a": 7.344}, "sites": [["Ca", "2a", 0, 0, 0], ["Cu", "6b", 0, 0.5, 0.5], ["Fe", "8c", 0.25, 0.25, 0.25], ["O", "24g", 0, 0.1687, 0.313]], "relaxed_in": "r²SCAN+U (U = 2.5 eV on Fe)", "starting_structure": "a calculated one from the Materials Project"}, "ground_state": {"method": "r²SCAN+U", "program": "dft", "energy_above_hull_meV_per_atom": 44, "band_gap_eV": 0.0, "magnetic_order": "antiferromagnetic"}, "notes_on_the_results": {"notes": ["HSE06's run for the gap ends with other moments than the ground state's: the net moment per formula unit goes from 0.00 to 0.49 μB.", "The remaining notes are on the crystal's structure and ground state.", "In its magnetic order, a distortion strains the crystal by up to 0.5%, which is averaged out in the structure that is given.", "The ground state's Fermi level lies about 0.4 eV below a gap of about 0.3 eV, with 1 hole between them for every 20 atoms.", "The crystal comes out as a metal with its U, which suits insulators: a U favours moments, and an order of charges or orbitals that would open a gap can be missed."]}, "run_times": {"this_property": ["HSE06 single point with band energies, 2 runs (20 atoms, 96 k-points, spin-polarised): 23 min (bands at 7 k-points) and 23 min (bands at 8 k-points) on 16 vCPUs (AMD EPYC).", "PBEsol+U single point, 2 runs (20 atoms, 16 k-points, spin-polarised): 10 to 13 s each on 4 vCPUs (AMD EPYC).", "PBEsol+U search for the lowest filling of the orbitals (20 atoms, 16 k-points, spin-polarised, light settings): 14 s on 4 vCPUs (AMD EPYC).", "Together these used 12 vCPU-hours."]}}